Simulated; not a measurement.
{"formula": "Ru4Al3B2", "space_group": "P4/mmm", "property": "phonon spectrum", "method": {"name": "harmonic phonons by finite displacements in r²SCAN", "program": "The DFT code for the forces and phonopy 4.13 for the interpolation, with our own scripts for the force constants and sums", "known_error": "In our tests on crystals that r²SCAN makes metals without moments, the entropy at 298 K was typically 2% from the measured one and at worst 13% too low (13 crystals), the highest optical frequency at Γ, without any longitudinal shift, typically 4% and at worst 14% (14), and the zone's boundary wasn't tested."}, "notes": ["The force constants are from frozen waves at 9 distinct wavevectors, on a superlattice that is at least 11 Å across.", "The electrons are smeared by 0.15 eV, which weakens any anomaly that comes from the Fermi surface.", "The sums over the modes are given whether or not the crystal survives to each temperature, and leave out anharmonicity, thermal expansion and the electrons' part.", "The k-points can move a metal's low modes far: in our tests a denser mesh raised one by half in one metal, and made a large imaginary one real in another.", "An instability that the Fermi surface causes between the calculated wavevectors could be missed, as could a weak one to a uniform strain.", "The Debye temperature is that of a Debye spectrum with the same mean frequency, and can lie far from the usual one, which rests on the sound waves.", "The dispersion's lines are in the reciprocal axes of the conventional cell, and run from Γ up to the wave that doubles the primitive cell. A point with * is interpolated, which is least sure for the lowest branches, and can make a real mode imaginary."], "values": {"has_imaginary_modes": false, "highest_frequency_cm-1": 661, "optical_frequencies_at_gamma_cm-1": [74, 101, 101, 112, 126, 126, 126, 139, 139, 140, 148, 167, 172, 178, 178, 195, 206, 245, 245, 246, 246, 246, 252, 253, 265, 284, 284, 284, 293, 297, 308, 310, 310, 350, 350, 368, 372, 372, 402, 412, 477, 477, 498, 513, 513, 526, 554, 583, 628, 628, 643], "frequencies_at_zone_boundary_cm-1": {"X": [65, 65, 65, 66, 103, 114, 117, 118, 124, 127, 134, 143, 144, 145, 152, 164, 174, 177, 196, 203, 208, 239, 246, 253, 253, 258, 263, 265, 271, 283, 293, 305, 305, 305, 307, 320, 350, 355, 366, 368, 375, 407, 410, 465, 480, 496, 511, 515, 528, 549, 596, 622, 623, 650], "M": [70, 79, 94, 94, 101, 101, 111, 118, 123, 124, 140, 143, 143, 148, 148, 170, 174, 181, 181, 200, 223, 236, 240, 240, 247, 256, 256, 260, 285, 302, 302, 304, 307, 308, 310, 328, 348, 348, 362, 362, 367, 412, 412, 472, 472, 494, 512, 512, 531, 541, 610, 622, 638, 638], "A": [125, 141, 141, 143, 162, 178, 188, 188, 200, 208, 208, 210, 217, 217, 217, 225, 243, 248, 248, 250, 255, 264, 267, 267, 268, 277, 286, 286, 311, 316, 330, 333, 334, 334, 336, 340, 340, 343, 343, 365, 381, 394, 394, 401, 401, 423, 514, 547, 547, 549, 570, 606, 606, 650], "Z": [129, 129, 144, 147, 156, 156, 159, 162, 193, 207, 207, 209, 228, 228, 237, 237, 245, 245, 249, 259, 268, 268, 269, 269, 269, 271, 277, 293, 293, 313, 328, 328, 330, 335, 335, 344, 348, 362, 362, 364, 381, 390, 394, 394, 395, 420, 511, 547, 547, 551, 562, 606, 606, 661], "R": [129, 138, 143, 145, 148, 162, 167, 188, 203, 206, 210, 210, 215, 225, 225, 235, 245, 246, 248, 248, 254, 266, 266, 270, 275, 276, 292, 294, 295, 307, 330, 330, 330, 334, 339, 342, 343, 345, 361, 366, 380, 393, 394, 394, 399, 422, 512, 546, 548, 550, 565, 605, 611, 650]}, "dispersion_cm-1": {"(ζ, 0, 0)": {"ζ = 0": [0, 0, 0, 74, 101, 101, 112, 126, 126, 126, 139, 139, 140, 148, 167, 172, 178, 178, 195, 206, 245, 245, 246, 246, 246, 252, 253, 265, 284, 284, 284, 293, 297, 308, 310, 310, 350, 350, 368, 372, 372, 402, 412, 477, 477, 498, 513, 513, 526, 554, 583, 628, 628, 643], "ζ = 1/4*": [34, 35, 71, 79, 89, 102, 116, 117, 125, 128, 136, 141, 143, 145, 160, 173, 177, 184, 195, 196, 226, 241, 246, 249, 251, 253, 264, 266, 277, 283, 293, 294, 300, 307, 309, 318, 349, 351, 368, 370, 373, 405, 411, 470, 478, 497, 512, 514, 527, 552, 589, 624, 626, 647], "ζ = 1/2": [65, 65, 65, 66, 103, 114, 117, 118, 124, 127, 134, 143, 144, 145, 152, 164, 174, 177, 196, 203, 208, 239, 246, 253, 253, 258, 263, 265, 271, 283, 293, 305, 305, 305, 307, 320, 350, 355, 366, 368, 375, 407, 410, 465, 480, 496, 511, 515, 528, 549, 596, 622, 623, 650]}, "(ζ, ζ, 0)": {"ζ = 0": [0, 0, 0, 74, 101, 101, 112, 126, 126, 126, 139, 139, 140, 148, 167, 172, 178, 178, 195, 206, 245, 245, 246, 246, 246, 252, 253, 265, 284, 284, 284, 293, 297, 308, 310, 310, 350, 350, 368, 372, 372, 402, 412, 477, 477, 498, 513, 513, 526, 554, 583, 628, 628, 643], "ζ = 1/4*": [47, 58, 85, 90, 92, 101, 112, 113, 122, 124, 136, 140, 141, 149, 157, 174, 174, 185, 191, 198, 220, 239, 242, 247, 253, 254, 263, 263, 282, 287, 296, 298, 302, 307, 310, 321, 348, 352, 367, 368, 371, 407, 411, 473, 474, 496, 512, 513, 528, 549, 597, 617, 632, 646], "ζ = 1/2": [70, 79, 94, 94, 101, 101, 111, 118, 123, 124, 140, 143, 143, 148, 148, 170, 174, 181, 181, 200, 223, 236, 240, 240, 247, 256, 256, 260, 285, 302, 302, 304, 307, 308, 310, 328, 348, 348, 362, 362, 367, 412, 412, 472, 472, 494, 512, 512, 531, 541, 610, 622, 638, 638]}, "(0, 0, ζ)": {"ζ = 0": [0, 0, 0, 74, 101, 101, 112, 126, 126, 126, 139, 139, 140, 148, 167, 172, 178, 178, 195, 206, 245, 245, 246, 246, 246, 252, 253, 265, 284, 284, 284, 293, 297, 308, 310, 310, 350, 350, 368, 372, 372, 402, 412, 477, 477, 498, 513, 513, 526, 554, 583, 628, 628, 643], "ζ = 1/4": [95, 95, 122, 139, 140, 140, 145, 154, 184, 188, 188, 196, 197, 197, 210, 216, 217, 220, 221, 221, 243, 249, 249, 277, 281, 281, 288, 288, 288, 293, 304, 304, 305, 307, 311, 335, 335, 350, 361, 361, 389, 393, 399, 408, 408, 457, 535, 561, 578, 578, 583, 592, 592, 606], "ζ = 1/2": [129, 129, 144, 147, 156, 156, 159, 162, 193, 207, 207, 209, 228, 228, 237, 237, 245, 245, 249, 259, 268, 268, 269, 269, 269, 271, 277, 293, 293, 313, 328, 328, 330, 335, 335, 344, 348, 362, 362, 364, 381, 390, 394, 394, 395, 420, 511, 547, 547, 551, 562, 606, 606, 661]}}, "density_of_states": {"bin_width_cm-1": 40, "percent_of_modes": [0, 1, 4, 12, 9, 11, 13, 13, 10, 7, 4, 1, 1, 5, 5, 4, 1]}, "mean_frequency_cm-1": 305, "mean_frequency_by_element_cm-1": {"Ru": 204, "Al": 307, "B": 506}, "debye_temperature_of_the_mean_frequency_K": 586, "widest_gap_cm-1": 0, "zero_point_energy_meV_per_atom": 56.8, "vibrational_free_energy_meV_per_atom": {"50 K": 57, "100 K": 55, "200 K": 46, "298 K": 29, "600 K": -62, "1000 K": -240}, "vibrational_entropy_J_per_K_mol_atoms": {"50 K": 0.8, "100 K": 4.2, "200 K": 13.1, "298 K": 20.6, "600 K": 36.3, "1000 K": 48.6}, "isochoric_heat_capacity_J_per_K_mol_atoms": {"50 K": 2.3, "100 K": 8.5, "200 K": 16.9, "298 K": 20.5, "600 K": 23.7, "1000 K": 24.5}, "isochoric_specific_heat_at_298_K_J_per_g_K": 0.364, "mean_on_site_force_constant_N_per_m": {"Ru": 284, "Al": 158, "B": 170}, "rms_displacement_along_one_axis_at_298_K_Å": {"Ru": 0.054, "Al": 0.067, "B": 0.07}, "rms_displacement_along_one_axis_at_0_K_Å": {"Ru": 0.031, "Al": 0.047, "B": 0.058}, "rms_displacement_by_axis_at_298_K_Å": {"Ru": {"c": 0.051, "perpendicular to c": 0.055}, "Al": {"c": 0.069, "perpendicular to c": 0.066}, "B": {"c": 0.065, "perpendicular to c": 0.073}}}, "structure": {"cell": {"a": 8.484, "c": 2.926}, "sites": [["Ru", "4j", 0.3239, 0.3239, 0], ["Ru", "4l", 0.2551, 0, 0], ["Al", "1b", 0, 0, 0.5], ["Al", "1d", 0.5, 0.5, 0.5], ["Al", "4o", 0.1536, 0.5, 0.5], ["B", "4k", 0.1942, 0.1942, 0.5]], "relaxed_in": "r²SCAN", "starting_structure": "a calculated one from the Materials Project"}, "ground_state": {"method": "r²SCAN", "program": "dft", "energy_above_hull_meV_per_atom": 0, "magnetic_order": "none"}, "notes_on_the_results": {"notes": ["The zone's boundary is listed only where a wave doubles the cell. The softest mode there has 90% of its kinetic energy on Ru, and moves the atoms mostly along c. Ru moves furthest.", "The spectrum has no gap wider than 6 cm⁻¹."]}, "run_times": {"this_property": ["r²SCAN single point, 63 runs: from 21 s (18 atoms, 720 k-points) to 7.6 min (72 atoms, 180 k-points) on 16 vCPUs, summing to 3.6 h.", "phonopy, phonon spectrum and thermal properties from given force constants (18 atoms): 2 s on 4 vCPUs (AMD EPYC).", "phonopy, phonon density of states from given force constants (18 atoms): 2 s on 4 vCPUs (AMD EPYC).", "phonopy, phonon dispersion from given force constants (18 atoms): 2 s on 4 vCPUs (AMD EPYC).", "Together these used 58 vCPU-hours."]}}